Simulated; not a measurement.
{"series": "Ions by the loss of Et from InEtX, in the gas", "what_changes": "the ligand X", "about": "These values are gathered from the members' own records, and the series may have further members that aren't given here. A pair of members is compared in the methods that have both. The methods disagree on it if two put it in opposite orders, each by more than any stated margin, and it's otherwise too close to tell if one is within that margin. Signs are counted likewise. A percentage is null where the mean size is within the margin. Agreement between methods doesn't show that they're right.", "quantities": [{"quantity": "the threshold at 0 K of dissociative attachment, with the electron on what is lost, in eV", "methods_and_checks": ["A threshold is the least energy that an electron has to bring for the parts at rest, with no barrier or resonance calculated, and a negative one means that the step gives out energy. Single points in PySCF, in a triple-zeta basis with diffuse functions (quadruple zeta for CCSD(T)), on ωB97X-D3(BJ) structures, with a shared spin–orbit shift and, unless the value is vertical, zero-point energy. A member may never have been made. Each ion has the lowest form that any start reached. Other isomers weren't searched for, and may lie lower. Thresholds of attachment aren't checked against measurements."], "members": [{"member": "e⁻ + InHEt → InH + C2H5⁻ (X = H)", "ωB97M-V": 1.17, "PBE0-D3(BJ)": 1.31, "r²SCAN-D4": 1.32, "B2GP-PLYP-D3(BJ)": 1.21, "CCSD(T)": 1.1}, {"member": "e⁻ + InMeEt → InMe + C2H5⁻ (X = Me)", "ωB97M-V": 1.13, "PBE0-D3(BJ)": 1.27, "r²SCAN-D4": 1.28, "B2GP-PLYP-D3(BJ)": 1.16, "CCSD(T)": 1.07}, {"member": "e⁻ + InEt2 → InEt + C2H5⁻ (X = Et)", "ωB97M-V": 1.17, "PBE0-D3(BJ)": 1.31, "r²SCAN-D4": 1.33, "B2GP-PLYP-D3(BJ)": 1.18, "CCSD(T)": 1.11}, {"member": "e⁻ + InEtCl → InCl + C2H5⁻ (X = Cl)", "ωB97M-V": 0.69, "PBE0-D3(BJ)": 0.85, "r²SCAN-D4": 0.87, "B2GP-PLYP-D3(BJ)": 0.72, "CCSD(T)": 0.63}, {"member": "e⁻ + InEt(hmds) → In(hmds) + C2H5⁻ (X = hmds, bis(trimethylsilyl)amido)", "ωB97M-V": 0.8, "PBE0-D3(BJ)": 0.92, "r²SCAN-D4": 0.93, "B2GP-PLYP-D3(BJ)": 0.77}], "agreement": {"margin": 0.05, "all methods": {"on_each_member's_sign": {"agree": 5, "disagree": 0}, "on_each_pair's_order": {"agree": 6, "disagree": 0, "too_close_to_tell": 4}}, "PBE0-D3(BJ) against ωB97M-V": {"on_each_member's_sign": {"agree": 5, "disagree": 0}, "on_each_pair's_order": {"agree": 7, "disagree": 0, "too_close_to_tell": 3}, "mean_difference": 0.14, "mean_absolute_difference_as_percent_of_the_mean_size": 14.1, "mean_absolute_difference_in_changes_between_members_as_percent_of_their_mean_size": 6.0}, "r²SCAN-D4 against ωB97M-V": {"on_each_member's_sign": {"agree": 5, "disagree": 0}, "on_each_pair's_order": {"agree": 7, "disagree": 0, "too_close_to_tell": 3}, "mean_difference": 0.154, "mean_absolute_difference_as_percent_of_the_mean_size": 15.5, "mean_absolute_difference_in_changes_between_members_as_percent_of_their_mean_size": 8.3}, "B2GP-PLYP-D3(BJ) against ωB97M-V": {"on_each_member's_sign": {"agree": 5, "disagree": 0}, "on_each_pair's_order": {"agree": 6, "disagree": 0, "too_close_to_tell": 4}, "mean_difference": 0.016, "mean_absolute_difference_as_percent_of_the_mean_size": 2.8, "mean_absolute_difference_in_changes_between_members_as_percent_of_their_mean_size": 12.0}, "CCSD(T) against ωB97M-V": {"on_each_member's_sign": {"agree": 4, "disagree": 0}, "on_each_pair's_order": {"agree": 3, "disagree": 0, "too_close_to_tell": 3}, "mean_difference": -0.0625, "mean_absolute_difference_as_percent_of_the_mean_size": 6.0, "mean_absolute_difference_in_changes_between_members_as_percent_of_their_mean_size": 2.0}}}, {"quantity": "the threshold at 0 K of dissociative ionisation, in eV", "methods_and_checks": ["A threshold is the least energy that an electron has to bring for the parts at rest, with no barrier or resonance calculated, and a negative one means that the step gives out energy. Single points in PySCF, in a triple-zeta basis with diffuse functions (quadruple zeta for CCSD(T)), on ωB97X-D3(BJ) structures, with a shared spin–orbit shift and, unless the value is vertical, zero-point energy. A member may never have been made. Each ion has the lowest form that any start reached. Other isomers weren't searched for, and may lie lower. The check that follows covers only the members that are marked as within it. On 16 measured thresholds of dissociative ionisation (of halomethanes, three hydrides and three carbonyls), ωB97M-V is off by a mean of 0.25 eV (2.1%), which passes the limit of 3% that was set beforehand, as do its trends."], "members": [{"member": "e⁻ + InHEt → InH⁺ + C2H5 + 2 e⁻ (X = H)", "ωB97M-V": 8.94, "PBE0-D3(BJ)": 8.84, "r²SCAN-D4": 8.76, "B2GP-PLYP-D3(BJ)": 8.82, "CCSD(T)": 8.91}, {"member": "e⁻ + InMeEt → InMe⁺ + C2H5 + 2 e⁻ (X = Me)", "ωB97M-V": 8.3, "PBE0-D3(BJ)": 8.17, "r²SCAN-D4": 8.1, "B2GP-PLYP-D3(BJ)": 8.14, "CCSD(T)": 8.26}, {"member": "e⁻ + InEt2 → InEt⁺ + C2H5 + 2 e⁻ (X = Et)", "ωB97M-V": 7.88, "PBE0-D3(BJ)": 7.75, "r²SCAN-D4": 7.67, "B2GP-PLYP-D3(BJ)": 7.72, "CCSD(T)": 7.89}, {"member": "e⁻ + InEt(hmds) → In(hmds)⁺ + C2H5 + 2 e⁻ (X = hmds, bis(trimethylsilyl)amido)", "ωB97M-V": 8.19, "PBE0-D3(BJ)": 7.94, "r²SCAN-D4": 7.91, "B2GP-PLYP-D3(BJ)": 8.07}], "agreement": {"margin": 0.05, "all methods": {"on_each_member's_sign": {"agree": 4, "disagree": 0}, "on_each_pair's_order": {"agree": 6, "disagree": 0}}, "PBE0-D3(BJ) against ωB97M-V": {"on_each_member's_sign": {"agree": 4, "disagree": 0}, "on_each_pair's_order": {"agree": 6, "disagree": 0}, "mean_difference": -0.152, "mean_absolute_difference_as_percent_of_the_mean_size": 1.8, "mean_absolute_difference_in_changes_between_members_as_percent_of_their_mean_size": 13.7}, "r²SCAN-D4 against ωB97M-V": {"on_each_member's_sign": {"agree": 4, "disagree": 0}, "on_each_pair's_order": {"agree": 6, "disagree": 0}, "mean_difference": -0.218, "mean_absolute_difference_as_percent_of_the_mean_size": 2.6, "mean_absolute_difference_in_changes_between_members_as_percent_of_their_mean_size": 9.4}, "B2GP-PLYP-D3(BJ) against ωB97M-V": {"on_each_member's_sign": {"agree": 4, "disagree": 0}, "on_each_pair's_order": {"agree": 6, "disagree": 0}, "mean_difference": -0.14, "mean_absolute_difference_as_percent_of_the_mean_size": 1.7, "mean_absolute_difference_in_changes_between_members_as_percent_of_their_mean_size": 4.9}, "CCSD(T) against ωB97M-V": {"on_each_member's_sign": {"agree": 3, "disagree": 0}, "on_each_pair's_order": {"agree": 3, "disagree": 0}, "mean_difference": -0.02, "mean_absolute_difference_as_percent_of_the_mean_size": 0.3, "mean_absolute_difference_in_changes_between_members_as_percent_of_their_mean_size": 4.7}}}, {"quantity": "the threshold at 0 K of dissociative attachment, with the electron on what remains, in eV", "methods_and_checks": ["A threshold is the least energy that an electron has to bring for the parts at rest, with no barrier or resonance calculated, and a negative one means that the step gives out energy. Single points in PySCF, in a triple-zeta basis with diffuse functions (quadruple zeta for CCSD(T)), on ωB97X-D3(BJ) structures, with a shared spin–orbit shift and, unless the value is vertical, zero-point energy. A member may never have been made. Each ion has the lowest form that any start reached. Other isomers weren't searched for, and may lie lower. Thresholds of attachment aren't checked against measurements."], "members": [{"member": "e⁻ + InHEt → InH⁻ + C2H5 (X = H)", "ωB97M-V": 0.66, "PBE0-D3(BJ)": 0.55, "r²SCAN-D4": 0.43, "B2GP-PLYP-D3(BJ)": 0.63, "CCSD(T)": 0.58}, {"member": "e⁻ + InMeEt → InMe⁻ + C2H5 (X = Me)", "ωB97M-V": 0.79, "PBE0-D3(BJ)": 0.66, "r²SCAN-D4": 0.54, "B2GP-PLYP-D3(BJ)": 0.71, "CCSD(T)": 0.69}, {"member": "e⁻ + InEt2 → InEt⁻ + C2H5 (X = Et)", "ωB97M-V": 0.76, "PBE0-D3(BJ)": 0.64, "r²SCAN-D4": 0.52, "B2GP-PLYP-D3(BJ)": 0.67, "CCSD(T)": 0.68}, {"member": "e⁻ + InEt(hmds) → In(hmds)⁻ + C2H5 (X = hmds, bis(trimethylsilyl)amido)", "ωB97M-V": 0.23, "PBE0-D3(BJ)": 0.13, "r²SCAN-D4": 0.02, "B2GP-PLYP-D3(BJ)": 0.13}], "agreement": {"margin": 0.05, "all methods": {"on_each_member's_sign": {"agree": 3, "disagree": 0, "too_close_to_tell": 1}, "on_each_pair's_order": {"agree": 4, "disagree": 0, "too_close_to_tell": 2}}, "PBE0-D3(BJ) against ωB97M-V": {"on_each_member's_sign": {"agree": 4, "disagree": 0}, "on_each_pair's_order": {"agree": 5, "disagree": 0, "too_close_to_tell": 1}, "mean_difference": -0.115, "mean_absolute_difference_as_percent_of_the_mean_size": 18.9, "mean_absolute_difference_in_changes_between_members_as_percent_of_their_mean_size": 5.6}, "r²SCAN-D4 against ωB97M-V": {"on_each_member's_sign": {"agree": 3, "disagree": 0, "too_close_to_tell": 1}, "on_each_pair's_order": {"agree": 5, "disagree": 0, "too_close_to_tell": 1}, "mean_difference": -0.233, "mean_absolute_difference_as_percent_of_the_mean_size": 38.1, "mean_absolute_difference_in_changes_between_members_as_percent_of_their_mean_size": 7.3}, "B2GP-PLYP-D3(BJ) against ωB97M-V": {"on_each_member's_sign": {"agree": 4, "disagree": 0}, "on_each_pair's_order": {"agree": 4, "disagree": 0, "too_close_to_tell": 2}, "mean_difference": -0.075, "mean_absolute_difference_as_percent_of_the_mean_size": 12.3, "mean_absolute_difference_in_changes_between_members_as_percent_of_their_mean_size": 12.4}, "CCSD(T) against ωB97M-V": {"on_each_member's_sign": {"agree": 3, "disagree": 0}, "on_each_pair's_order": {"agree": 2, "disagree": 0, "too_close_to_tell": 1}, "mean_difference": -0.0867, "mean_absolute_difference_as_percent_of_the_mean_size": 11.8, "mean_absolute_difference_in_changes_between_members_as_percent_of_their_mean_size": 15.4}}}]}